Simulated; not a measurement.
{"formula": "Gd3Ir", "space_group": "Pnma", "property": "plasma frequency and Fermi velocity", "method": {"name": "r²SCAN", "program": "The DFT code and BoltzTraP2 26.3.1", "known_error": "In our tests on 28 metals, its plasma frequencies missed the measured ones by 13% in the median and were mostly too high, most of all in the magnets Fe and FeSn, at 1.7 and 2.6 times the measured."}, "notes": ["BoltzTraP2 interpolated the bands from 3855 irreducible k-points. The sums over the Fermi surface are at 300 K, without spin–orbit coupling. The plasma frequency is Drude's, unscreened. All electrons are taken to have one mean free path λ, which isn't calculated. Correlations that make electrons heavier are left out.", "These are the figures of the magnetic order that is given, and can change much with that order.", "The remaining notes are on the crystal's structure and ground state.", "r²SCAN can choose the wrong magnetic order in a metal."], "structure": {"cell": {"a": 7.152, "b": 9.761, "c": 6.417}, "sites": [["Gd", "4c", 0.043, 0.25, 0.1503], ["Gd", "8d", 0.1721, 0.0668, 0.6743], ["Ir", "4c", 0.3803, 0.25, 0.9401]], "relaxed_in": "r²SCAN", "starting_structure": "a calculated one from the Open Quantum Materials Database"}, "values": {"plasma_frequency_eV": 1.75, "rms_fermi_velocity_1e5_m_per_s": 2.17, "resistivity_times_mean_free_path_1e-16_ohm_m2": 37.5, "lowest_plasma_frequency_eV": 1.69, "highest_plasma_frequency_eV": 1.86, "resistivity_times_mean_free_path_along_best_axis_1e-16_ohm_m2": 32.4, "resistivity_times_mean_free_path_along_worst_axis_1e-16_ohm_m2": 41.4, "spin_polarisation_of_current_percent": -2}, "ground_state": {"method": "r²SCAN", "program": "dft", "energy_above_hull_meV_per_atom": 5, "magnetic_order": "ferromagnetic"}, "notes_on_the_results": {"notes": ["The plasma frequency is 1.86 eV along a, 1.69 along b and 1.69 along c, with a root mean square of 1.75.", "The resistivity times λ is 32.4 × 10⁻¹⁶ Ω m² along a, 40.2 along b and 41.4 along c, with a harmonic mean of 37.5.", "The mean plasma frequency is 1.22 eV for the majority spin and 1.25 eV for the minority spin, which add in squares. In these sums the two spins have 0.42 and 0.27 states per eV and atom, with root-mean-square velocities of 1.94 and 2.49 × 10⁵ m/s. With one relaxation time, the current's spin polarisation is 2%, in favour of the minority spin."]}, "run_times": {"this_property": ["r²SCAN single point with band energies, 50 runs (16 atoms, 200 k-points, spin-polarised): from 61 s (bands at 42 k-points) to 2.2 min (bands at 160 k-points) on 16 vCPUs (AMD EPYC), summing to 78 min.", "BoltzTraP2, band interpolation and Boltzmann transport, 5 runs (16 atoms): from 4 s (21 bands, 42 irreducible k-points) to 18 s (25 bands, 1,400 irreducible k-points) on 4 vCPUs (AMD EPYC), summing to 35 s.", "BoltzTraP2, band interpolation and Boltzmann transport (16 atoms, 25 bands, 3,855 irreducible k-points): 72 s on 32 vCPUs (AMD EPYC).", "Together these used 21 vCPU-hours."]}}